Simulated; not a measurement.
{"formula": "NaMn3(CO3)4", "space_group": "R32", "property": "orbital make-up of the electronic states", "method": {"name": "r²SCAN+U (U = 1.7 eV on Mn), with Löwdin's projections of the states", "program": "our DFT code", "known_error": "In our tests on eleven compounds of Cr to Ni, VASP's U, which acts on other orbitals than our DFT code's, gave the d states 1 to 9 points more of the valence edge, in one made the lowest empty state another band's, and moved the d states' centre up by up to 0.4 eV and the anion's p down by up to 0.6 in the five where those were compared, while another choice of orbitals often changes a share by 10 to 60% of itself."}, "notes": ["Our DFT code projects the states on free atoms' orbitals, made orthogonal by Löwdin's method, and our own script averages over energy, so counts and shares are approximate.", "A shell's centre is the mean energy of the middle 80% of its filled states, over all its element's atoms, and its marks are the means around their 10% and 90% points. Its count includes its share of the bonds, so a formally empty shell has one too.", "What a shell has below the lowest energy that is counted, as in the 2s bands of N, O and F, is left out, so its count can be short.", "Energies are from the Fermi level, and states are counted down to −12 eV. A shell may have gaps between its marks, so its centre is a mean and needn't be a level. Weight in a distant band can pull a mark far out, and the centre too.", "The U lowers the filled states of the shell that it acts on and raises the empty ones, so these figures depend on its size.", "Densities of states are of both spins, and are converged to about 5%, except beside narrow peaks and in dips. Those at the Fermi level are averaged over about 0.1 eV, so beside a steep edge they take in its tail.", "The rest of the states lies in shells that aren't named, such as most elements' outer s, or in no orbital, as between the atoms. Most metals' empty p shells aren't projected on, so their neighbours' counts and shares take in part of that weight.", "The remaining notes are on the crystal's structure and ground state.", "r²SCAN+U can choose the wrong magnetic order, or give one to a crystal that really has none."], "caution": "The crystal's structure or ground state is in some doubt; see the notes after the results.", "structure": {"cell": {"a": 9.652, "c": 7.947}, "sites": [["Na", "3a", 0, 0, 0], ["Mn", "9d", 0.535, 0, 0], ["C", "3b", 0, 0, 0.5], ["C", "9e", 0.4624, 0, 0.5], ["O", "9e", 0.5973, 0, 0.5], ["O", "9e", 0.8672, 0, 0.5], ["O", "18f", 0.0006, 0.2007, 0.8103]], "relaxed_in": "r²SCAN+U (U = 1.7 eV on Mn)", "starting_structure": "a calculated one from the Alexandria database"}, "values": {"filled_shells": {"Mn 3d": {"electrons_per_atom": 5.1, "centre_eV": -2.91, "lower_mark_eV": -5.7, "upper_mark_eV": -0.7}, "C 2p": {"electrons_per_atom": 1.4, "centre_eV": -7.37, "lower_mark_eV": -8.2, "upper_mark_eV": -5.6}, "O 2p": {"electrons_per_atom": 4.8, "centre_eV": -4.58, "lower_mark_eV": -8.7, "upper_mark_eV": -1.8}}, "states_at_the_fermi_level_per_eV_per_atom": 0.25, "mean_states_per_eV_per_atom_in_ranges_from_the_fermi_level": {"−1.5 to 0 eV": 0.17, "−0.3 to 0 eV": 0.27, "0 to 0.3 eV": 0.17, "0 to 1.5 eV": 0.033}, "shares_at_the_fermi_level_percent": {"O 2p": 52, "Mn 3d": 44, "C 2p": 1, "the rest": 3}, "states_at_the_fermi_level_per_eV_per_atom_of_its_element": {"Mn 3d": 0.74, "C 2p": 0.016, "O 2p": 0.22}}, "ground_state": {"method": "r²SCAN+U", "program": "our DFT code", "energy_above_hull_meV_per_atom": 19, "magnetic_order": "ferromagnetic", "kind_of_order_is_decided_in_this_method": false}, "notes_on_the_results": {"notes": ["Within 1.5 eV of the Fermi level the density of states, per eV and atom and averaged over about 0.1 eV, is highest (0.27) at −0.05 eV. It stays above half of that from −0.78 to +0.18 eV. Within 1.5 eV of the Fermi level it is lowest (0.000) at the upper end of that range.", "The remaining notes are on the crystal's structure and ground state.", "The magnetic order is undecided, since the lowest states are too close to rank with confidence.", "The electrons with a U may settle in several states, and this is the lowest that a search found in this cell.", "The ground state's Fermi level lies about 0.3 eV below a gap of about 3.3 eV, with 1 hole between them for every 20 atoms. A functional without exact exchange, or a high symmetry, can spread out a carrier that the real crystal traps.", "The crystal comes out as a metal with its U, which suits insulators: a U favours moments, and an order of charges or orbitals that would open a gap can be missed."]}, "run_times": {"this_property": ["Our DFT code, r²SCAN+U single point with density of states (20 atoms, 6×6×6 k-mesh, 12×12×12 k-mesh for the density of states, spin-polarised): 2.7 min on 16 vCPUs (Intel Xeon)."]}}